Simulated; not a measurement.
{"formula": "SrMnN2", "space_group": "Cmce", "property": "electric field gradients and quadrupole couplings", "method": {"name": "r²SCAN", "program": "dft", "known_error": "In our tests on 74 crystals, none a known magnet or with a U, 83 quadrupole couplings lay typically 10% from the measured ones, but small ones can be far off, and in four salts with nearly degenerate d orbitals Fe's Mössbauer splittings were mostly 1.6 to 3 times too large."}, "notes": ["The gradients are for atoms at rest. Vzz is the tensor's principal value of largest size. A coupling is the size of eQVzz/h, for the isotope's tabulated quadrupole moment Q (Stone, IAEA, INDC(NDS)-0833, 2021). A site's number counts its element's sites in the structure's order.", "The gradients are those of the magnetic state, whose order, uneven filling of the orbitals or slight distortion can give a site a gradient or an asymmetry that the structure's symmetry forbids. Where it makes a site's atoms differ, the largest is given. An NQR line leaves out the hyperfine field of that order, which would split it.", "The remaining notes are on the crystal's structure and ground state.", "r²SCAN can choose the wrong magnetic order, or give one to a crystal that really has none."], "caution": "The crystal's structure or ground state is in some doubt; see the notes after the results.", "values": {"sites": {"Sr": {"Vzz_1e21_V_per_m2": -8.9, "asymmetry": 0.61, "isotope": "87Sr", "quadrupole_coupling_size_MHz": 65.6, "highest_NQR_line_MHz": 10.6}, "Mn": {"Vzz_1e21_V_per_m2": -4.56, "asymmetry": 0.19, "Vzz_axis": "towards a neighbouring N", "isotope": "55Mn", "quadrupole_coupling_size_MHz": 36.4, "highest_NQR_line_MHz": 10.8}, "N1": {"Vzz_1e21_V_per_m2": -0.45, "asymmetry": 0.26, "isotope": "14N", "quadrupole_coupling_size_MHz": 0.221, "highest_NQR_line_MHz": 0.18}, "N2": {"Vzz_1e21_V_per_m2": 1.72, "asymmetry": 0.77, "isotope": "14N", "quadrupole_coupling_size_MHz": 0.851, "highest_NQR_line_MHz": 0.802}}}, "structure": {"cell": {"a": 5.468, "b": 11.468, "c": 7.307}, "sites": [["Sr", "8f", 0, 0.1702, 0.0738], ["Mn", "8f", 0, 0.0641, 0.6394], ["N", "8e", 0.25, 0.3595, 0.25], ["N", "8f", 0, 0.099, 0.4005]], "relaxed_in": "r²SCAN", "starting_structure": "a guess, made by putting other elements into a structure that a learned potential had relaxed, and scaling its cell"}, "ground_state": {"method": "r²SCAN", "program": "dft", "energy_above_hull_meV_per_atom": 36, "magnetic_order": "antiferromagnetic"}, "notes_on_the_results": {"notes": ["By Löwdin's projections, Mn's d orbitals hold 5.45 electrons, and dxy + dx²−y² − (dxz + dyz)/2 − dz² is −0.05, with z along the axis of Vzz. These counts move charge from anions to cations, so they compare only between sites with like neighbours, and to about 0.03 electron. A positive imbalance makes Vzz more positive, but uneven p orbitals, which aren't counted, often outweigh it.", "The remaining notes are on the crystal's structure and ground state.", "The crystal's relaxation moved far from the starting structure.", "Calculated moments can open a gap as narrow as this crystal's in one that is really a metal, as r²SCAN's do in TaSe₂, though a real gap may also be wider."]}, "run_times": {"this_property": ["r²SCAN single point with electric field gradients (16 atoms, 192 k-points, spin-polarised): 40 s on 16 vCPUs (AMD EPYC).", "r²SCAN single point (16 atoms, 192 k-points, spin-polarised): 43 s on 16 vCPUs (AMD EPYC).", "Together these used 22 vCPU-minutes."]}}